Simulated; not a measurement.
{"formula": "KNa2AgCl4", "space_group": "Cmcm", "property": "electric field gradients and quadrupole couplings", "method": {"name": "r²SCAN+rVV10", "program": "dft", "known_error": "In our tests on 74 crystals, 83 quadrupole couplings of various elements lay typically 10% from the measured ones, and within 25% four times in five, though small ones can be far off."}, "notes": ["The gradients are for atoms at rest. Vzz is the tensor's principal value of largest size. A coupling is the size of eQVzz/h, for the isotope's tabulated quadrupole moment Q (Stone, IAEA, INDC(NDS)-0833, 2021). A site's number counts its element's sites in the structure's order.", "The remaining notes are on the crystal's structure and ground state.", "r²SCAN+rVV10 puts Cu's and Ag's filled d levels too high, so such a compound's gap is typically 1 to 2 eV too narrow, and can close."], "structure": {"cell": {"a": 4.102, "b": 13.793, "c": 13.88}, "sites": [["K", "4c", 0, 0.1339, 0.25], ["Na", "8f", 0, 0.3753, 0.0487], ["Ag", "4c", 0, 0.8616, 0.25], ["Cl", "4a", 0, 0, 0], ["Cl", "4c", 0, 0.4686, 0.25], ["Cl", "8f", 0, 0.2593, 0.6116]], "relaxed_in": "r²SCAN+rVV10", "starting_structure": "a calculated one from the Alexandria database"}, "values": {"sites": {"K": {"Vzz_1e21_V_per_m2": -0.67, "asymmetry": 0.08, "isotope": "39K", "quadrupole_coupling_size_MHz": 0.982, "highest_NQR_line_MHz": 0.492}, "Na": {"Vzz_1e21_V_per_m2": 0.55, "asymmetry": 0.21, "isotope": "23Na", "quadrupole_coupling_size_MHz": 1.39, "highest_NQR_line_MHz": 0.698}, "Ag": {"Vzz_1e21_V_per_m2": -2.24, "asymmetry": 0.21}, "Cl1": {"Vzz_1e21_V_per_m2": -1.75, "asymmetry": 0.68, "Vzz_axis": "at 86° to its shortest bond (to Na)", "isotope": "35Cl", "quadrupole_coupling_size_MHz": 3.45, "highest_NQR_line_MHz": 1.85}, "Cl2": {"Vzz_1e21_V_per_m2": -5.99, "asymmetry": 0.65, "Vzz_axis": "along c", "isotope": "35Cl", "quadrupole_coupling_size_MHz": 11.8, "highest_NQR_line_MHz": 6.32}, "Cl3": {"Vzz_1e21_V_per_m2": 6.18, "asymmetry": 0.13, "Vzz_axis": "along its bonds to Ag and Na", "isotope": "35Cl", "quadrupole_coupling_size_MHz": 12.2, "highest_NQR_line_MHz": 6.12}}}, "ground_state": {"method": "r²SCAN+rVV10", "program": "dft", "energy_above_hull_meV_per_atom": 47, "magnetic_order": "none"}, "notes_on_the_results": {"notes": ["By Löwdin's projections, Cl1's p orbital along the axis of Vzz holds 1.95 electrons, and the two across it 1.92 each on average; Cl2's p orbital along the axis of Vzz holds 1.95 electrons, and the two across it 1.87 each on average; Cl3's p orbital along the axis of Vzz holds 1.86 electrons, and the two across it 1.94 each on average. These counts move charge from anions to cations, so they compare only between sites with like neighbours, and to about 0.03 electron. In our tests an imbalance of under 0.2 electron followed the gradient poorly."]}, "run_times": {"this_property": ["r²SCAN+rVV10 single point with electric field gradients (16 atoms, 96 k-points): 38 s on 4 vCPUs (Intel Xeon).", "r²SCAN+rVV10 single point (16 atoms, 96 k-points): 57 s on 4 vCPUs (Intel Xeon).", "Together these used 6.3 vCPU-minutes."]}}